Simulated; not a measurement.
{"property": "XPS core-level shifts at a defect", "host": "bulk hexagonal BN", "formula": "BN", "space_group": "P6_3/mmc", "defect": "Si on a site of B next to a vacancy of B", "symbol": "Si_B–v_B(-2)", "charge": -2, "series": ["Core-level shifts of Si in bulk hexagonal BN", "Core-level shifts of the host's atoms around a guest on a site of B next to a vacancy of B in bulk hexagonal BN"], "method": "Every value is calculated by DFT, and not measured, in the plane-wave PAW program VASP 6.6.1. The cell has 168 sites, on the measured lattice (Wyckoff, Crystal Structures, volume 1, 1963), with one mean-value k-point, a cutoff of 410 eV and the PAW files B_GW, N and Si_GW. The start is the lowest state of this charge in an earlier search of many sites, shapes and spins, in r²SCAN and HSE06. Its relaxation is in the meta-GGA r²SCAN, as a closed shell. That state's bonds, charges and core levels are used to choose at most three atoms, within 5.5 Å of the defect. On that structure, r²SCAN, the screened hybrid HSE06 and the GGA PBEsol give each one's binding energy as the difference of two total energies (ΔSCF), without and with a whole core hole. Its electron leaves the cell, the valence electrons relax, and the atoms and the other core electrons are held. The hole has no spin, and there is no spin–orbit coupling. Such an energy holds a constant of the PAW file, so only its shift is given, from a reference in the same supercell. Our own code aligns each cell with the perfect one by its far atoms' core levels, and takes out the potential of a charged defect's images, as Kumagai and Oba's point charges (Phys. Rev. B 89, 195205) in the crystal's calculated static permittivity. Bader charges are from critic2, with the smooth valence density summed in the whole density's basins, so they can differ from all-electron ones. The warm-ups start from neutral atoms' density, which in a charged cell draws a harmless warning from VASP's mixer (BRMIX).", "definitions": "A positive shift is to a higher binding energy. It's that between two peaks of one sample, with one Fermi level, in the limit of few defects. A defect that moves the Fermi level also moves all the peaks together, which isn't counted. A charged defect's own potential is counted, with no screening by free carriers or by a nearby defect of the other sign. The initial-state part is from the Kohn–Sham core level in the ground state, and the screening part is the rest, which is negative where the electrons screen the hole better than at the reference. The final state is the one that an SCF with a closed shell reached, and there are no satellites, widths or intensities. Few atoms lie beside a dilute defect, so a shift doesn't show that its peak could be seen. A small v is a vacancy.", "lab_check": "This method missed its lab check, whose mark was a mean miss of 25%. On 36 shifts of a host's atom with one or two known bonds changed, r²SCAN's mean miss was 0.63 eV, or 56% of the measured shifts' mean size (59% in HSE06 and 52% in PBEsol). Of the 34 that were measured at 0.3 eV or more, it gave 33 the right sign and 1 almost no shift, but it gave the smaller shift of Si–H in silicon the wrong sign. All are lines of O, C, Si, Ge or As, so no metal's line was checked, and none was measured at a lone defect in a bulk crystal. They are of the same bond at a surface, at an interface or in a film, where its strain, screening and charge differ. Our shift was too large in 13 of the 14 where our defect was charged (mostly O–H), and too small in 15 of the 22 where it was neutral. On 6 shifts between two forms of a guest, mostly in heavily doped or implanted samples, r²SCAN's mean miss was 2.55 eV (89%), with every sign right. Most of that miss is from two shifts in SiO₂ between forms of opposite charge, which it made about 2.5 times too large.", "known_error": "In our tests in r²SCAN, a cell about twice as large moved 35 shifts at 16 charged defects by a mean 0.02 eV (1.5% of their mean size) and at most 0.08, and 12 shifts at 6 neutral ones by a mean 0.04 eV (6%) and at most 0.15, at a deep defect in silicon. A cutoff of 600 eV with harder PAW files for the light elements moved 20 shifts by a mean 0.01 eV (0.7%). Like atoms' core levels in the perfect cells differ by up to 0.04 eV, and mostly by under 0.01, so a shift of under 0.1 eV means little. Searching 61 defects again, with three times the random moves, found a lower state at 7 of their 183 stable charges (4%).", "notes": ["In our tests on a few gas molecules, the frozen core of this PAW file for Si made Si 2p shifts about 10% larger than all-electron ΔSCF's in PySCF with bonds to F or Cl, and about 20% with bonds to O.", "In our test on one pair of gas molecules, the frozen core of this PAW file for B made the B 1s shift 7% larger than all-electron ΔSCF's in PySCF."], "lines": [{"line": "Si 2p", "atom": "Si2", "which": "the defect's own Si", "neighbours_in_r²SCAN": "4 N at 1.64 to 1.92 Å", "Bader_charge_in_r²SCAN_e": 3.04, "against": "the line of Si_B(+1) in the same crystal", "shift_eV": {"r²SCAN": -2.7, "HSE06": -2.72, "PBEsol": -2.65}, "agreement_between_methods": "The three methods agree on the sign. They span 0.07 eV, or 3% of their mean size.", "parts_in_r²SCAN_eV": {"initial_state": -2.65, "screening": -0.05}, "alignment_and_images_included_in_r²SCAN_eV": -2.09, "reference_sites_in_r²SCAN": [{"neighbours": "4 N at 1.66 to 1.96 Å", "Bader_charge_e": 3.06}]}, {"line": "N 1s", "atom": "N1", "which": "part of the defect itself, on no site of N's own or sharing one", "neighbours_in_r²SCAN": "2 B at 1.42 to 1.59 Å and 1 Si at 1.64 Å", "Bader_charge_in_r²SCAN_e": -2.22, "against": "the line of N in the perfect crystal", "shift_eV": {"r²SCAN": -2.74, "HSE06": -2.75, "PBEsol": -2.63}, "agreement_between_methods": "The three methods agree on the sign. They span 0.12 eV, or 4% of their mean size.", "parts_in_r²SCAN_eV": {"initial_state": -2.61, "screening": -0.13}, "alignment_and_images_included_in_r²SCAN_eV": -1.3, "reference_sites_in_r²SCAN": [{"neighbours": "3 B at 1.45 Å", "Bader_charge_e": -2.22}]}, {"line": "B 1s", "atom": "B17", "which": "the B whose bonds the defect changes most, or one of several such, which is on or near a site of its own, 2.9 Å from the nearest part of the defect", "neighbours_in_r²SCAN": "4 N at 1.54 to 1.63 Å", "Bader_charge_in_r²SCAN_e": 2.24, "against": "the line of B in the perfect crystal", "shift_eV": {"r²SCAN": -1.6, "HSE06": -1.65, "PBEsol": -1.47}, "agreement_between_methods": "The three methods agree on the sign. They span 0.18 eV, or 11% of their mean size.", "parts_in_r²SCAN_eV": {"initial_state": -1.55, "screening": -0.05}, "alignment_and_images_included_in_r²SCAN_eV": -1.16, "reference_sites_in_r²SCAN": [{"neighbours": "3 N at 1.45 Å", "Bader_charge_e": 2.22}]}], "structure_in_r²SCAN": {"shape": "One N lies between the sites, with 2 B at 1.42 to 1.59 Å and 1 Si at 1.64 Å. One Si lies 0.81 Å from a 3-fold site of B, with 4 N at 1.64 to 1.92 Å. A 3-fold site of B is empty, 1.84 Å from the N and 2.57 Å from the Si. A 3-fold site of N is empty, 1.04 Å from the N and 1.62 Å from the Si. The two empty sites are 1.45 Å apart. Those two atoms are 1.64 Å apart. Of the host's other atoms, these have drawn together: B–N from 3.33 to 1.63 Å.", "largest_force_eV_per_Å": 0.02, "triplet_above_the_closed_shell_at_this_structure_and_k_point_eV": 3.48, "nearest_and_most_shifted_atoms": {"columns": "atom, x, y and z (Å from the defect's middle), Bader charge (e), and initial-state shift (eV; B 1s, N 1s and Si 2p) from its own site in the perfect crystal, or for one of the defect's own atoms from its reference", "rows": ["N1 0.485 0.327 -0.541 -2.22 -2.61", "Si2 0.222 -1.285 -0.360 +3.04 -2.65", "B3 1.539 0.919 0.203 +2.23 -1.26", "N4 -2.293 0.056 0.365 -2.13 -4.43", "B5 0.316 0.273 -2.124 +2.24 -0.79", "N6 -1.118 -2.117 0.197 -2.26 -1.73", "N7 1.578 -2.089 0.277 -2.26 -1.24", "N8 -0.974 2.503 1.360 -2.17 -3.02", "N9 0.268 -1.374 -2.281 -2.27 -0.31", "B10 -3.453 0.782 0.517 +2.20 -2.65", "N11 2.771 0.125 0.450 -2.22 -1.25", "N12 1.501 2.310 0.591 -2.22 -1.57", "N13 1.551 0.876 -2.754 -2.22 -1.71", "B14 -2.212 3.009 0.819 +2.22 -1.62", "B15 0.223 3.038 0.789 +2.22 -1.51", "B16 -2.351 -1.311 0.360 +2.20 -2.74", "B17 -0.967 2.300 2.974 +2.24 -1.55", "N18 -0.965 0.830 3.418 -2.20 -2.20", "N19 -2.238 3.023 3.510 -2.20 -1.94", "N20 0.304 3.023 3.500 -2.20 -1.98"]}, "references": {"Si_B(+1)": "One Si lies 0.85 Å from a 3-fold site of B, with 4 N at 1.66 to 1.96 Å."}, "primitive_cell_Å": ["2.5040 0.0000 0.0000", "-1.2520 2.1685 0.0000", "0.0000 0.0000 6.6610"], "supercell_matrix": [[-2, 3, -1], [-2, 3, 1], [5, 3, -1]], "nearest_image_Å": 12.8}, "run_times": ["r²SCAN relaxation in VASP, with core levels and a triplet's single point, 2 runs (167 to 168 atoms): 327 to 450 s each on 16 vCPUs (AMD EPYC).", "r²SCAN relaxation of the perfect cell in VASP, with core levels (168 atoms): 107 s on 16 vCPUs (AMD EPYC).", "r²SCAN single point in VASP, and its Bader charges in critic2, 3 runs (167 to 168 atoms): 150 to 213 s each on 16 vCPUs (AMD EPYC, Intel Xeon).", "r²SCAN single points without a core hole and with each, in VASP, from a semilocal warm-up, 4 runs (167 to 168 atoms): 156 to 498 s each on 16 vCPUs (AMD EPYC, Intel Xeon).", "HSE06 single point without a core hole, in VASP, from a semilocal warm-up, 3 runs (167 to 168 atoms): 444 to 569 s each on 16 vCPUs (AMD EPYC, Intel Xeon).", "HSE06 single point with a core hole, in VASP, from a semilocal warm-up, 6 runs (167 to 168 atoms): 359 to 662 s each on 16 vCPUs (AMD EPYC, Intel Xeon).", "PBEsol single points without a core hole and with each, in VASP, from a semilocal warm-up, 4 runs (167 to 168 atoms): 129 to 189 s each on 16 vCPUs (AMD EPYC, Intel Xeon).", "PBEsol single point without a core hole, in VASP, from a semilocal warm-up (168 atoms): 57 s on 16 vCPUs (AMD EPYC)."]}